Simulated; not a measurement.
{"formula": "Ba2Ca4Rh", "space_group": "I4/mmm", "property": "electric field gradients and quadrupole couplings", "method": {"name": "r²SCAN", "program": "dft", "known_error": "In our tests on 74 crystals, none a known magnet or with a U, 83 quadrupole couplings lay typically 10% from the measured ones, but small ones can be far off, and in four salts with nearly degenerate d orbitals Fe's Mössbauer splittings were mostly 1.6 to 3 times too large."}, "notes": ["The gradients are for atoms at rest. Vzz is the tensor's principal value of largest size. A coupling is the size of eQVzz/h, for the isotope's tabulated quadrupole moment Q (Stone, IAEA, INDC(NDS)-0833, 2021). A site's number counts its element's sites in the structure's order.", "The gradients are those of the magnetic state, whose order, uneven filling of the orbitals or slight distortion can give a site a gradient or an asymmetry that the structure's symmetry forbids. Where it makes a site's atoms differ, the largest is given. An NQR line leaves out the hyperfine field of that order, which would split it.", "The remaining notes are on the crystal's structure and ground state.", "r²SCAN can give a metal moments that are too large, or that the real one lacks, and can choose the wrong order."], "caution": "Some of these results are doubtful; see the notes after them.", "structure": {"cell": {"a": 5.63, "c": 20.886}, "sites": [["Ba", "4e", 0, 0, 0.3301], ["Ca", "4c", 0, 0.5, 0], ["Ca", "4e", 0, 0, 0.1279], ["Rh", "2a", 0, 0, 0]], "relaxed_in": "r²SCAN", "starting_structure": "a calculated one from the Alexandria database"}, "values": {"sites": {"Ba": {"Vzz_1e21_V_per_m2": 0.51, "asymmetry": 0.0, "Vzz_axis": "along c", "isotope": "137Ba", "quadrupole_coupling_size_MHz": 2.9, "highest_NQR_line_MHz": 1.45}, "Ca1": {"Vzz_1e21_V_per_m2": -4.2, "asymmetry": 0.11, "isotope": "43Ca", "quadrupole_coupling_size_MHz": 4.14, "highest_NQR_line_MHz": 0.887}, "Ca2": {"Vzz_1e21_V_per_m2": -2.19, "asymmetry": 0.0, "isotope": "43Ca", "quadrupole_coupling_size_MHz": 2.16, "highest_NQR_line_MHz": 0.463}, "Rh": {"Vzz_1e21_V_per_m2": 2.93, "asymmetry": 0.0}}}, "ground_state": {"method": "r²SCAN", "program": "dft", "energy_above_hull_meV_per_atom": 82, "magnetic_order": "ferromagnetic"}, "notes_on_the_results": {"notes": ["At Ca1, Ca2 and Rh, a coarser mesh of k-points may change the gradient by up to a quarter, or by 0.04 × 10²¹ V/m² where it is small."]}, "run_times": {"this_property": ["r²SCAN single point with electric field gradients, 2 runs (7 atoms, spin-polarised): 4.7 min (576 k-points) and 9.1 min (1,600 k-points) on 16 vCPUs (AMD EPYC)."]}}